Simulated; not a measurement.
{"formula": "SrAuSn", "space_group": "C2/m", "property": "electric field gradients and quadrupole couplings", "method": {"name": "r²SCAN", "program": "dft", "known_error": "These runs use's own PAW data, which differ from the ground state's."}, "notes": ["The gradients are for atoms at rest. Vzz is the tensor's principal value of largest size. A coupling is the size of eQVzz/h, for the isotope's tabulated quadrupole moment Q (Stone, IAEA, INDC(NDS)-0833, 2021).", "Spin–orbit coupling is left out, which can move the gradients at and beside Au and Sn. In our tests it moved some heavy elements' by next to nothing, and Bi's in Bi₂Se₃ by over half."], "caution": "Some of these results are doubtful; see the notes after them.", "values": {"sites": {"Sr": {"Vzz_1e21_V_per_m2": 1.68, "asymmetry": 0.72, "isotope": "87Sr", "quadrupole_coupling_size_MHz": 12.4, "highest_NQR_line_MHz": 1.97}, "Au": {"Vzz_1e21_V_per_m2": 16.6, "asymmetry": 0.32, "Vzz_axis": "towards a neighbouring Sn", "isotope": "197Au", "quadrupole_coupling_size_MHz": 219, "highest_NQR_line_MHz": 111}, "Sn": {"Vzz_1e21_V_per_m2": 14.2, "asymmetry": 0.13}}}, "structure": {"cell": {"a": 11.39, "b": 4.749, "c": 7.882, "beta": 131.54}, "sites": [["Sr", "4i", 0.0523, 0, 0.3158], ["Au", "4i", 0.3347, 0, 0.2876], ["Sn", "4i", 0.3353, 0, 0.9053]], "relaxed_in": "r²SCAN", "starting_structure": "a calculated one from the Alexandria database"}, "ground_state": {"method": "r²SCAN", "program": "dft", "energy_above_hull_meV_per_atom": 66, "magnetic_order": "none"}, "notes_on_the_results": {"notes": ["By Löwdin's projections in the DFT code, Au's d orbitals hold 9.64 electrons, and dxy + dx²−y² − (dxz + dyz)/2 − dz² is −0.01, with z along the axis of Vzz. These counts move charge from anions to cations, so they compare only between sites with like neighbours, and to about 0.03 electron. A positive imbalance makes Vzz more positive, but uneven p orbitals, which aren't counted, often outweigh it.", "The gradient at Au is less sure than the known error says. Those of linear gold(I) were 11 to 38% too small, and those of square-planar gold(III) up to 1.9 mm/s off, most of all where the measured one is near zero.", "At Sr and Sn, a coarser mesh of k-points may change the gradient by up to a quarter, or by 0.04 × 10²¹ V/m² where it is small.", "The remaining notes are on the crystal's structure and ground state.", "The crystal lies 66 meV per atom above another structure of this formula, a measured one (COD 1510302) in space group Pnma."]}, "run_times": {"this_property": ["r²SCAN single point with electric field gradients (6 atoms, 2,592 k-points): 64 s on 16 vCPUs (Intel Xeon).", "r²SCAN single point with electric field gradients on a coarser k-mesh as a check (6 atoms, 1,215 k-points): 88 s on 4 vCPUs (Intel Xeon).", "r²SCAN single point (6 atoms, 576 k-points): 51 s on 4 vCPUs (Intel Xeon).", "Together these used 26 vCPU-minutes."]}}